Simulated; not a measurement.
{"material": "amorphous Si₀.₆Nb₀.₄O₂.₂ on GaN", "family": "amorphous insulators on GaN and silicon carbide", "design": {"channel": "GaN", "host": "Si", "guest": "Nb", "share": 0.4, "nitrogen": 0}, "what": "one cell of amorphous Si₀.₆Nb₀.₄O₂.₂", "formula": "Nb14O77Si21", "method": "Quenched from the melt with the learned potential PET-MAD, which also gave the vibrations, and relaxed with its cell in r²SCAN (our DFT code). The gap with vibrations is from one snapshot, so its difference from the gap at rest is noisy. A gap is at Γ. It passes over one filled level for every 20 anions, and up to as many empty ones that are spread over fewer than ten atoms. The optical permittivity is from r²SCAN in VASP.", "check_against_measurements": {"summary": "Barriers for holes were compared with 18 photoemission values from three groups, mostly of simple oxides on GaN. A change of insulator within one group's values was 0.63 eV off, against 1.03 eV for predicting no change, but among the metal oxides alone it was hardly better than predicting no change. Barriers for electrons failed the same check (1.6 eV off, no better than no change), and oxynitrides, the interface's own dipole and the other properties are unchecked.", "properties": {"barrier for holes": {"bar": "missed, with an error in a change of 0.63 eV, where 0.5 was allowed and predicting no change gives 1.03", "least_change_taken_as_resolved": "0.65 eV"}}, "failed": {"barrier for electrons": "an error in a change of 1.63 eV, against a bar of 0.50 and 1.60 for predicting no change"}}, "known_limit": "Against 12 measured cases on GaN and SiC, ten of this method's conduction edges were within about 0.8 eV, as often high as low. MgO's was about 3 eV too low, and that of an oxide of Al and Ti 1.5 eV too high. So a change in the barrier for electrons between insulators was no better than predicting none.", "caveats": ["By our own rule, a cell is partly crystallised if its cations' strongest Bragg peak is over half a perfect crystal's. Glassy ones have 0.15 to 0.4 of it, and some lie between.", "The hybrid's gaps of these glasses can miss those of real films by about 2 eV either way. Silica's is 9.9 eV against a measured 8.9 (Afanas'ev and Stesmans, 2000), and MgO's barriers on GaN are 2.3 eV for holes and 0.1 for electrons, against a measured 1.2 and 2.8 (Supardan and colleagues, 2019)."], "quench_ps": 13.8, "partly_crystallised": false, "density_g_cm3": 2.784, "optical_permittivity_zz": 2.639, "gap_ev": {"r2scan": 3.648, "hse06": 4.726, "dielectric_dependent_pbe0": 6.702, "dielectric_dependent_pbe0_with_vibrations": 6.653}, "cations": {"Nb": {"anions_around": 5.429, "median_bond_angstrom": 1.945}, "Si": {"anions_around": 4.0, "median_bond_angstrom": 1.625}}, "largest_force_left_ev_angstrom": 0.059, "structure_from_learned_potential": {"lattice_angstrom": [[12.308, 0.0, 0.0], [0.0, 12.308, 0.0], [0.0, 0.0, 12.308]], "sites_fractional": [["O", 0.963, 0.7647, 0.824], ["Nb", 0.1958, 0.2442, 0.3753], ["O", 0.4416, 0.9331, 0.6095], ["Si", 0.9786, 0.6838, 0.7201], ["O", 0.1012, 0.6484, 0.9742], ["O", 0.0474, 0.7531, 0.1505], ["O", 0.5943, 0.3734, 0.1246], ["Si", 0.7892, 0.9747, 0.4448], ["O", 0.2116, 0.2395, 0.5447], ["O", 0.9004, 0.8713, 0.051], ["Si", 0.0787, 0.653, 0.5101], ["O", 0.7579, 0.2701, 0.5864], ["O", 0.3087, 0.6645, 0.9238], ["O", 0.6655, 0.5584, 0.068], ["O", 0.0581, 0.7251, 0.6204], ["O", 0.0337, 0.7176, 0.4], ["O", 0.9938, 0.1893, 0.1415], ["O", 0.7088, 0.9795, 0.9728], ["O", 0.5956, 0.1866, 0.0316], ["Si", 0.5576, 0.4978, 0.115], ["O", 0.492, 0.0523, 0.3247], ["O", 0.1428, 0.2386, 0.9908], ["O", 0.2406, 0.7405, 0.3009], ["Si", 0.0468, 0.0119, 0.413], ["O", 0.6382, 0.6748, 0.3467], ["Si", 0.8914, 0.5258, 0.587], ["O", 0.2223, 0.6124, 0.7474], ["O", 0.0767, 0.1352, 0.3966], ["O", 0.1892, 0.2141, 0.213], ["O", 0.5469, 0.3387, 0.5893], ["O", 0.461, 0.5224, 0.0286], ["Si", 0.6519, 0.2569, 0.1309], ["Si", 0.497, 0.2235, 0.618], ["Nb", 0.4906, 0.816, 0.5423], ["O", 0.16, 0.3778, 0.3694], ["O", 0.7836, 0.2543, 0.1189], ["Si", 0.8779, 0.2019, 0.864], ["Si", 0.1228, 0.176, 0.1094], ["O", 0.4191, 0.6523, 0.3879], ["Nb", 0.5791, 0.6398, 0.722], ["Nb", 0.7421, 0.6481, 0.9736], ["O", 0.4933, 0.146, 0.5117], ["O", 0.4929, 0.0313, 0.8702], ["O", 0.0071, 0.5443, 0.5228], ["O", 0.2083, 0.6362, 0.4835], ["O", 0.7954, 0.4947, 0.5076], ["Nb", 0.9209, 0.4366, 0.8289], ["O", 0.2891, 0.9705, 0.9228], ["O", 0.62, 0.1948, 0.241], ["Si", 0.4153, 0.1151, 0.4108], ["Nb", 0.2629, 0.9497, 0.5735], ["O", 0.4238, 0.8254, 0.8383], ["O", 0.559, 0.511, 0.4476], ["O", 0.5624, 0.8539, 0.4092], ["Nb", 0.7658, 0.9096, 0.1098], ["Nb", 0.0961, 0.7892, 0.2808], ["O", 0.8703, 0.6394, 0.6569], ["Si", 0.2564, 0.2035, 0.66], ["Si", 0.8736, 0.1577, 0.1029], ["O", 0.3533, 0.2196, 0.3648], ["Nb", 0.1596, 0.5496, 0.8782], ["O", 0.3318, 0.8096, 0.4839], ["O", 0.1527, 0.0489, 0.0774], ["O", 0.6111, 0.7582, 0.6183], ["O", 0.638, 0.5253, 0.6673], ["O", 0.7671, 0.8439, 0.4409], ["O", 0.0575, 0.4338, 0.9073], ["O", 0.9072, 0.4277, 0.6768], ["O", 0.026, 0.5729, 0.7758], ["O", 0.8824, 0.1332, 0.9732], ["Si", 0.3865, 0.5551, 0.9262], ["Nb", 0.9985, 0.7681, 0.9806], ["O", 0.4591, 0.5814, 0.8176], ["O", 0.5871, 0.1593, 0.6953], ["O", 0.3831, 0.2321, 0.6795], ["O", 0.7098, 0.035, 0.3577], ["O", 0.8232, 0.3206, 0.8752], ["Si", 0.1185, 0.2023, 0.8657], ["O", 0.5188, 0.5431, 0.2312], ["Nb", 0.6623, 0.4067, 0.5041], ["Nb", 0.7305, 0.1457, 0.6507], ["O", 0.6198, 0.9999, 0.1615], ["Nb", 0.3273, 0.7245, 0.7624], ["O", 0.6674, 0.6802, 0.84], ["Si", 0.6742, 0.8, 0.3568], ["O", 0.1214, 0.9511, 0.5088], ["O", 0.8183, 0.1277, 0.7739], ["O", 0.7286, 0.8352, 0.2411], ["O", 0.7549, 0.0227, 0.5629], ["Si", 0.4123, 0.9319, 0.913], ["O", 0.3222, 0.0293, 0.4547], ["O", 0.2532, 0.8362, 0.6913], ["Si", 0.1658, 0.9924, 0.9592], ["O", 0.8855, 0.6649, 0.0197], ["O", 0.1053, 0.8767, 0.9604], ["O", 0.9176, 0.9955, 0.4311], ["O", 0.6822, 0.336, 0.387], ["O", 0.4262, 0.6934, 0.6468], ["O", 0.2889, 0.4653, 0.9129], ["O", 0.0759, 0.9372, 0.3041], ["Nb", 0.5764, 0.0373, 0.0017], ["O", 0.1138, 0.0702, 0.8666], ["O", 0.4677, 0.9252, 0.0339], ["Si", 0.2999, 0.702, 0.4138], ["O", 0.7048, 0.78, 0.0341], ["O", 0.1986, 0.2458, 0.7717], ["O", 0.824, 0.5343, 0.8764], ["Si", 0.6122, 0.0695, 0.2756], ["O", 0.8316, 0.0454, 0.1575], ["O", 0.2497, 0.0672, 0.6647], ["Si", 0.5341, 0.5923, 0.3516], ["O", 0.9981, 0.2396, 0.8224]]}, "structure_after_r2scan": {"lattice_angstrom": [[12.27, 0.187, 0.089], [0.187, 12.731, 0.126], [0.089, 0.126, 11.926]], "sites_fractional": [["O", 0.9555, 0.7565, 0.8138], ["Nb", 0.1889, 0.2288, 0.3836], ["O", 0.4453, 0.9218, 0.6099], ["Si", 0.9789, 0.6755, 0.712], ["O", 0.0977, 0.6522, 0.9733], ["O", 0.05, 0.7752, 0.1409], ["O", 0.5973, 0.3747, 0.1296], ["Si", 0.7875, 0.9697, 0.4487], ["O", 0.2092, 0.2314, 0.554], ["O", 0.8901, 0.8758, 0.0277], ["Si", 0.0843, 0.6492, 0.4995], ["O", 0.7578, 0.2622, 0.5551], ["O", 0.3081, 0.6574, 0.9374], ["O", 0.6657, 0.5604, 0.0689], ["O", 0.0592, 0.7186, 0.6111], ["O", 0.0404, 0.7178, 0.3883], ["O", 0.9838, 0.1808, 0.1532], ["O", 0.6939, 0.988, 0.9605], ["O", 0.5859, 0.192, 0.0356], ["Si", 0.5625, 0.4967, 0.1202], ["O", 0.4886, 0.0484, 0.3259], ["O", 0.1413, 0.2236, 0.0035], ["O", 0.2496, 0.7475, 0.2914], ["Si", 0.0462, 0.0077, 0.4271], ["O", 0.6466, 0.6807, 0.3407], ["Si", 0.901, 0.5192, 0.5803], ["O", 0.2247, 0.6264, 0.751], ["O", 0.0685, 0.1287, 0.4148], ["O", 0.1851, 0.1798, 0.2236], ["O", 0.5475, 0.3335, 0.5637], ["O", 0.4616, 0.5154, 0.0353], ["Si", 0.6448, 0.2562, 0.1373], ["Si", 0.5014, 0.226, 0.6114], ["Nb", 0.4875, 0.8093, 0.5345], ["O", 0.1441, 0.3553, 0.3633], ["O", 0.7763, 0.2451, 0.1238], ["Si", 0.8813, 0.2166, 0.8619], ["Si", 0.1118, 0.1562, 0.12], ["O", 0.4307, 0.668, 0.3944], ["Nb", 0.5839, 0.6314, 0.7147], ["Nb", 0.7418, 0.6529, 0.9743], ["O", 0.4935, 0.1386, 0.5153], ["O", 0.4771, 0.0334, 0.8688], ["O", 0.0162, 0.5429, 0.5117], ["O", 0.2162, 0.6346, 0.4747], ["O", 0.8053, 0.4845, 0.5026], ["Nb", 0.9299, 0.4394, 0.8351], ["O", 0.2778, 0.9758, 0.9316], ["O", 0.6126, 0.1937, 0.2514], ["Si", 0.4121, 0.1105, 0.415], ["Nb", 0.2643, 0.9501, 0.5865], ["O", 0.4156, 0.8271, 0.8602], ["O", 0.5692, 0.5261, 0.4592], ["O", 0.562, 0.8547, 0.4004], ["Nb", 0.7578, 0.9138, 0.095], ["Nb", 0.1038, 0.7993, 0.2745], ["O", 0.8739, 0.63, 0.6479], ["Si", 0.2647, 0.1977, 0.6687], ["Si", 0.8676, 0.1516, 0.1045], ["O", 0.3492, 0.2138, 0.3685], ["Nb", 0.1622, 0.5538, 0.8807], ["O", 0.3245, 0.8125, 0.4853], ["O", 0.125, 0.0326, 0.0801], ["O", 0.6124, 0.7394, 0.5989], ["O", 0.6404, 0.513, 0.6717], ["O", 0.7666, 0.844, 0.441], ["O", 0.0654, 0.4393, 0.9158], ["O", 0.9207, 0.4274, 0.6772], ["O", 0.0336, 0.57, 0.7717], ["O", 0.8816, 0.1405, 0.9693], ["Si", 0.3883, 0.5513, 0.9309], ["Nb", 0.9941, 0.7707, 0.9714], ["O", 0.4605, 0.5883, 0.8214], ["O", 0.5965, 0.1728, 0.6953], ["O", 0.3884, 0.2368, 0.6791], ["O", 0.7091, 0.032, 0.3586], ["O", 0.8247, 0.3311, 0.8775], ["Si", 0.1191, 0.2001, 0.8731], ["O", 0.524, 0.5459, 0.2384], ["Nb", 0.6693, 0.4074, 0.4909], ["Nb", 0.7375, 0.1499, 0.641], ["O", 0.6175, 0.0072, 0.1587], ["Nb", 0.3331, 0.7262, 0.7763], ["O", 0.6717, 0.6749, 0.8317], ["Si", 0.6773, 0.8026, 0.3524], ["O", 0.1198, 0.9527, 0.5298], ["O", 0.8335, 0.1501, 0.7609], ["O", 0.731, 0.8405, 0.2334], ["O", 0.7516, 0.0187, 0.5695], ["Si", 0.4021, 0.9375, 0.9229], ["O", 0.3197, 0.0285, 0.4602], ["O", 0.2568, 0.8397, 0.7038], ["Si", 0.1493, 0.9891, 0.9551], ["O", 0.8819, 0.6753, 0.0251], ["O", 0.097, 0.8765, 0.9378], ["O", 0.9168, 0.9868, 0.4378], ["O", 0.6821, 0.3663, 0.3565], ["O", 0.428, 0.697, 0.6515], ["O", 0.2942, 0.467, 0.9072], ["O", 0.0853, 0.9387, 0.316], ["Nb", 0.563, 0.0497, 0.9999], ["O", 0.1019, 0.0743, 0.8639], ["O", 0.4594, 0.9416, 0.0458], ["Si", 0.3039, 0.7095, 0.4106], ["O", 0.6975, 0.784, 0.0244], ["O", 0.2086, 0.2394, 0.7844], ["O", 0.8356, 0.539, 0.8834], ["Si", 0.6091, 0.0691, 0.2778], ["O", 0.8282, 0.0383, 0.1497], ["O", 0.2646, 0.066, 0.6776], ["Si", 0.5447, 0.6017, 0.3554], ["O", 0.0043, 0.2548, 0.8295]]}, "run_times": ["r²SCAN and HSE06 on the channel's crystal in our DFT code (4 atoms): 11 s on 16 vCPUs (Intel Xeon).", "melt, quench and vibrations of the glass with PET-MAD, 6 runs (112 atoms): 2,250 to 2,415 s each on 4 vCPUs (AMD EPYC).", "r²SCAN relaxation of the glass in our DFT code, 6 runs (112 atoms): 151 to 645 s each on 16 vCPUs (AMD EPYC, Intel Xeon).", "levels of the glass in our DFT code, once with HSE06 and twice with dielectric-dependent PBE0, 6 runs (112 atoms): 336 to 1,456 s each on 16 vCPUs (AMD EPYC, Intel Xeon).", "melt and quench of the insulator on the channel with PET-MAD, 10 runs (289 atoms): 721 to 1,954 s each on 16 vCPUs (AMD EPYC, Intel Xeon).", "r²SCAN relaxation of the stack in our DFT code, 10 runs (379 atoms): 291 to 763 s each on 16 vCPUs (AMD EPYC, Intel Xeon)."]}